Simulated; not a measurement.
{"formula": "Fe5Ir4", "space_group": "I4/mmm", "property": "relaxed structure and formation energy", "method": {"name": "r²SCAN", "program": "dft", "known_error": "On magnetic metals in our tests, it missed measured formation enthalpies by 0.08 eV per atom and volumes by 2% on average. Its competing phases and elements may have used one too. Put on one zero, their energies agreed within 0.13 meV per atom in nine of ten, but about one magnetic run in fifty ended in another state."}, "notes": ["A learned potential took the relaxation's first steps, and DFT finished it. No distortion of lower symmetry was looked for, except any that an order of spins or orbitals brings, so the crystal may be unstable against one.", "The values with spin–orbit coupling rest on a further run, with no atom moved and the spins started along c. All the others leave it out.", "The hull is built from a list of measured and predicted phases of these elements, in the same method. Most of those were relaxed by a learned potential and then loosely by DFT, which in a few left the potential's cell as it was.", "In our tests the cohesive energies of 22 transition metals missed by 0.4 eV per atom on average, and a compound carries its elements' errors in proportion.", "The states at the Fermi level are averaged over about 0.1 eV.", "A label such as Fe1 counts that element's sites, in the structure's order.", "The formation energy is relative to ferromagnetic bcc Fe and fcc Ir.", "Our list of phases has no other structure of this formula, so none was compared.", "r²SCAN puts the magnetic metals Cr, Fe and Co too low in energy beside many of their compounds, so one that has been made can seem unstable, most of all where that element is among its competing phases. In our tests, the formation energies of CoSb, Co₂P, Zr₂Co, HfCo₂, FeGe, FeSi and Cr₃Si lay about 0.1 to 0.2 eV per atom above measured ones, but those of Pt's alloys with Cr or Fe (CrPt₃, FePt, FePt₃ and Fe₃Pt) lay about as far below.", "r²SCAN can give a metal moments that are too large, or that the real one lacks, and can choose the wrong order."], "caution": "Some of these results are doubtful; see the notes after them.", "values": {"formation_energy_eV_per_atom": -0.054, "energy_above_hull_meV_per_atom": 138, "cohesive_energy_eV_per_atom": 5.81, "band_gap_eV": 0.0, "states_at_fermi_level_per_eV_per_atom": 0.76, "unenhanced_sommerfeld_coefficient_mJ_per_K2_per_mol_of_atoms": 1.79, "density_g_per_cm3": 14.65, "volume_Å3_per_atom": 13.2, "magnetic_order": "antiferromagnetic", "kind_of_order_is_decided_in_this_method": true, "net_moment_μB_per_formula_unit": 0.0, "formation_energy_with_spin_orbit_eV_per_atom": -0.06, "band_gap_with_spin_orbit_eV": 0.0, "states_at_fermi_level_with_spin_orbit_per_eV_per_atom": 0.75, "dimensions_of_bonding": 3, "is_polar": false, "nearest_neighbours_Å": {"Fe–Ir": 2.59, "Fe–Fe": 2.62}, "neighbours": {"Fe1": "8 Ir at 2.59 Å and 4 Fe at 2.73 Å [cuboctahedron]", "Fe2": "6 Fe (4 at 2.62 and 2 at 2.73 Å) and 6 Ir (4 at 2.62 and 2 at 2.75 Å) [cuboctahedron]", "Ir": "8 Fe (2 at 2.59, 4 at 2.62 and 2 at 2.75 Å) and 4 Ir (2 at 2.67 and 2 at 2.68 Å) [cuboctahedron]"}, "lowest_mixture_of_other_formulas": [{"formula": "FeIr", "space_group": "Pm-3m", "share_of_atoms": 0.778, "formation_energy_eV_per_atom": -0.2, "structure_is_by_analogy": true}, {"formula": "Fe3Ir", "space_group": "P4/mmm", "share_of_atoms": 0.222, "formation_energy_eV_per_atom": -0.164, "structure_is_by_analogy": true}], "energy_above_that_mixture_meV_per_atom": 138}, "structure": {"cell": {"a": 8.178, "c": 3.552}, "sites": [["Fe", "2a", 0, 0, 0], ["Fe", "8i", 0.3333, 0, 0], ["Ir", "8h", 0.3368, 0.3368, 0]], "relaxed_in": "r²SCAN", "before_relaxation": {"source": "a calculated one from the Alexandria database", "space_group": "I4/mmm", "cell": {"a": 7.958, "c": 3.734}, "sites": [["Fe", "2a", 0, 0, 0], ["Fe", "8i", 0.3322, 0, 0], ["Ir", "8h", 0.3342, 0.3342, 0]]}}, "notes_on_the_results": {"notes": ["In its magnetic order, a distortion strains the crystal by up to 0.6% and shifts atoms by up to 0.01 Å, which is averaged out in the structure that is given."]}, "run_times": {"relaxation_and_ground_state": ["The learned potential PET-OMat, first guess at the structure, which DFT may not use (9 atoms): 10 s on 4 vCPUs (AMD EPYC).", "r²SCAN single point, 24 runs: from 7 s (9 atoms, 375 k-points, light settings) to 5.8 min (18 atoms, 192 k-points, spin-polarised, light settings) on 4 vCPUs, summing to 17 min.", "r²SCAN single point, 4 runs (spin-polarised): from 7 s (18 atoms, 192 k-points, light settings) to 11 s (9 atoms, 1,029 k-points) on 16 vCPUs (AMD EPYC), summing to 38 s.", "r²SCAN relaxation, 4 runs (9 atoms, spin-polarised): from 28 s (320 k-points, 7 steps) to 1.7 min (320 k-points, 6 steps) on 4 vCPUs, summing to 3.7 min.", "r²SCAN relaxation, 2 runs (18 atoms, spin-polarised): 15 s (180 k-points, 6 steps) and 27 s (160 k-points, 8 steps) on 16 vCPUs (AMD EPYC).", "r²SCAN relaxation (9 atoms, 375 k-points, spin-polarised, 6 steps): 4 s on one H100 GPU.", "r²SCAN single point with band energies (18 atoms, 400 k-points, bands at 166 k-points, spin-polarised): 47 s on 16 vCPUs (AMD EPYC).", "r²SCAN single point with density of states (18 atoms, 108 k-points, 864-point k-mesh for the density of states, spin-polarised): 4 s on one H100 GPU.", "r²SCAN+SOC single point with density of states (18 atoms, 108 k-points, 864-point k-mesh for the density of states): 12 min on 16 vCPUs (AMD EPYC).", "Together these used 5.2 vCPU-hours and 7 s of an H100."]}}